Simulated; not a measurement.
{"formula": "Ni9Sb2As", "space_group": "P4/mmm", "property": "magnetic ground state among collinear orders", "method": {"name": "r²SCAN", "program": "dft", "known_error": "On metals of V to Ni other than oxides and halides in our tests, it told rightly whether a magnet has a net moment or is an antiferromagnet in 82 of 96, made strong magnets' net moments 14% too large on average, and gave moments to 13 of 22 that have no magnetic order. Its competing phases and elements may have used any of our builds. Put on one zero, their energies agreed within 0.13 meV per atom in nine of ten, but about one magnetic run in fifty ended in another state."}, "notes": ["The moments are spins alone, and a site's is that within a sphere whose radius is about 0.4 of its atom's shortest bond.", "A label such as Ni1 counts that element's sites, in the structure's order.", "The values with spin–orbit coupling rest on a further run, with no atom moved and the spins started along c. All the others leave it out.", "The polarisation is averaged over about 0.1 eV.", "Moments that are too large can reverse the polarisation's sign, as they do in iron.", "In our tests r²SCAN made most magnetic metals' net moments too large, a few by over half. A weak moment can be several times too large, and even a large one may not be real."], "caution": "Some of these results are doubtful; see the notes after them.", "values": {"magnetic_order": "ferromagnetic", "kind_of_order_is_decided_in_this_method": false, "net_moment_μB_per_formula_unit": 0.94, "magnetisation_T": 0.075, "site_moments_μB": {"Ni1": 0.09, "Ni2": 0.09, "Ni3": 0.08, "Ni4": 0.13}, "spin_polarisation_at_fermi_level_percent": 18, "with_spin_orbit": {"sizes_of_spin_moments_μB": {"Ni": 0.15}, "net_spin_moment_μB_per_formula_unit": 1.32}, "without_it_on_the_same_k_points": {"sizes_of_spin_moments_μB": {"Ni": 0.15}, "net_spin_moment_μB_per_formula_unit": 1.34}, "list_of_orders": [{"order": "parallel spins", "energy_meV_per_magnetic_atom": 0}, {"order": "no moments", "energy_meV_per_magnetic_atom": 0.7}]}, "structure": {"cell": {"a": 3.657, "c": 10.888}, "sites": [["Ni", "1a", 0, 0, 0], ["Ni", "2e", 0, 0.5, 0.5], ["Ni", "2g", 0, 0, 0.3273], ["Ni", "4i", 0, 0.5, 0.1564], ["Sb", "2h", 0.5, 0.5, 0.3292], ["As", "1c", 0.5, 0.5, 0]], "relaxed_in": "r²SCAN", "starting_structure": "a calculated one from the Alexandria database"}, "ground_state": {"method": "r²SCAN", "program": "dft", "energy_above_hull_meV_per_atom": 59}, "notes_on_the_results": {"notes": ["By their coarse meshes of k-points, the list's energies can be several meV off.", "The magnetic order is undecided, since the lowest states are too close to rank with confidence. One of them has no moments, and the values are for another. DFT often gives a metal weak moments that the real one lacks, so this one's may not be real.", "This is the lowest state found from 12 collinear starts. The list's distances and energies, per Ni, are from rougher runs with fewer k-points, on the structure relaxed from parallel spins. With the full k-points, and relaxed only where that promised a gain, the best other state lies 0.5 meV per Ni higher.", "Its states at the Fermi level have no value with spin–orbit coupling, since the ground state and the further runs with it and without it don't all have the same net moment, which may or may not be the coupling's doing."]}}